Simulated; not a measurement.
{"formula": "TlZnVF6", "space_group": "Imma", "property": "a calculation that gave no result", "of": {"calculation": "magnetocrystalline anisotropy", "settings": {"functional": "r2SCAN", "self-consistent": false}}, "method": {"name": "magnetocrystalline anisotropy, for the crystal as relaxed in r²SCAN+U (U = 1 eV on V)", "program": "dft"}, "notes": ["The remaining notes are on the crystal's structure and ground state.", "In our tests on five chlorides and bromides, the gap in r²SCAN with a U was up to 1.5 eV too narrow. We have tested no fluoride, whose gap may be several eV too narrow.", "r²SCAN+U can choose the wrong magnetic order, or give one to a crystal that really has none."], "structure": {"cell": {"a": 7.184, "b": 7.465, "c": 10.368}, "sites": [["Tl", "4e", 0, 0.25, 0.5876], ["Zn", "4c", 0.25, 0.25, 0.25], ["V", "4a", 0, 0, 0], ["F", "4e", 0, 0.25, 0.3295], ["F", "4e", 0, 0.25, 0.9367], ["F", "16j", 0.1927, 0.0507, 0.1222]], "relaxed_in": "r²SCAN+U (U = 1 eV on V)", "starting_structure": "a calculated one from the Alexandria database"}, "ground_state": {"method": "r²SCAN+U", "program": "dft", "energy_above_hull_meV_per_atom": 14, "magnetic_order": "antiferromagnetic"}, "notes_on_the_results": {"notes": ["The anisotropy is not settled, since the spins' response to spin–orbit coupling comes out unstable in second variation. Self-consistent runs, which don't need that response, weren't made. An unstable response may be the method's fault, or the calculated collinear order may be no minimum."]}, "run_times": {"this_calculation": ["r²SCAN single point with force-theorem magnetic anisotropy, stopped by an error, 3 runs (18 atoms, 45 k-points, spin-polarised): 18 to 55 s each on 16 vCPUs, summing to 2.0 min.", "r²SCAN single point (18 atoms, 45 k-points, spin-polarised): 83 s on 4 vCPUs (Intel Xeon).", "pymatgen, Ewald sums of magnetic dipoles: 1 s on 4 vCPUs (Intel Xeon).", "Together these used 37 vCPU-minutes."]}}